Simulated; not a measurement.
{"formula": "In2Te5", "space_group": "C2/c", "property": "Bader charges", "method": {"name": "r²SCAN+rVV10, with Bader's analysis of the density", "program": "our DFT code", "known_error": "In our tests on over 100 crystals, our DFT code's and VASP's mean charges of an element differed by 0.01 e in the median, and by about 0.3 e at most, in perchlorates, where our DFT code's match a calculation with all the electrons."}, "notes": ["Sites are numbered by element in the order of the structure's list, and are given only where an element's atoms differ by 0.05 e or more.", "A Bader charge is not an oxidation state: in a salt it's usually smaller, and in an alloy it also counts how the atoms share the space.", "Our own script averages the atoms' charges, and gives any maximum of the density on a bond between two like atoms of a non-metal or metalloid to those atoms.", "The values leave out spin–orbit coupling.", "The remaining notes are on the crystal's structure and ground state.", "Without spin–orbit coupling, a narrow gap in r²SCAN+rVV10 of a compound of Sb, Te, Hg or Tl can be too wide as well as too narrow."], "structure": {"cell": {"a": 16.639, "b": 4.333, "c": 41.328, "beta": 100}, "sites": [["In", "8f", 0.0067, 0.0285, 0.4441], ["In", "8f", 0.1357, 0.4711, 0.6112], ["In", "8f", 0.2027, 0.4279, 0.7789], ["Te", "4e", 0, 0.0925, 0.25], ["Te", "8f", 0.038, 0.0277, 0.1264], ["Te", "8f", 0.0572, 0.4604, 0.8012], ["Te", "8f", 0.0907, 0.4727, 0.5405], ["Te", "8f", 0.1708, 0.0058, 0.4691], ["Te", "8f", 0.1854, 0.4306, 0.7081], ["Te", "8f", 0.1856, 0.4579, 0.9187], ["Te", "8f", 0.1984, 0.0061, 0.3679]], "relaxed_in": "r²SCAN+rVV10", "starting_structure": "a calculated one from the Alexandria database"}, "values": {"mean_charges_e": {"In": 0.81, "Te": -0.32}, "charges_of_unlike_sites_e": {"Te1": 0.07, "Te2": -0.54, "Te3": -0.29, "Te4": -0.56, "Te5": -0.29, "Te6": -0.57, "Te7": 0.08, "Te8": -0.32}, "mean_basin_volumes_Å3": {"In": 22.9, "Te": 39.8}}, "ground_state": {"method": "r²SCAN+rVV10", "program": "our DFT code", "energy_above_hull_meV_per_atom": 0, "magnetic_order": "none"}, "run_times": {"this_property": ["Our DFT code, r²SCAN+rVV10 single point with Bader charges (42 atoms, 40 k-points): 3.4 min on 16 vCPUs (Intel Xeon)."]}}